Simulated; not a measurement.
{"material": "amorphous B₀.₉Al₀.₁O₁.₅ on GaN", "family": "amorphous insulators on GaN and silicon carbide", "design": {"channel": "GaN", "host": "B", "guest": "Al", "share": 0.1, "nitrogen": 0}, "what": "one periodic stack of amorphous B₀.₉Al₀.₁O₁.₅ and GaN(0001), with two interfaces", "formula": "Al5Ga120B49H18N120O90", "method": "Quenched from the melt with the learned potential PET-MAD, and partly relaxed in r²SCAN with the channel's inner planes held. The barriers use this stack's line-up, HSE06 edges for the channel, and dielectric-dependent PBE0 edges for the vibrating glass. The channel is two mirrored halves, whose backs are capped with hydrogen and face each other across a gap.", "check_against_measurements": {"summary": "Barriers for holes were compared with 18 photoemission values from three groups, mostly of simple oxides on GaN. A change of insulator within one group's values was 0.63 eV off, against 1.03 eV for predicting no change, but among the metal oxides alone it was hardly better than predicting no change. Barriers for electrons failed the same check (1.6 eV off, no better than no change), and oxynitrides, the interface's own dipole and the other properties are unchecked.", "properties": {"barrier for holes": {"bar": "missed, with an error in a change of 0.63 eV, where 0.5 was allowed and predicting no change gives 1.03", "least_change_taken_as_resolved": "0.65 eV"}}, "failed": {"barrier for electrons": "an error in a change of 1.63 eV, against a bar of 0.50 and 1.60 for predicting no change"}}, "known_limit": "Against 12 measured cases on GaN and SiC, ten of this method's conduction edges were within about 0.8 eV, as often high as low. MgO's was about 3 eV too low, and that of an oxide of Al and Ti 1.5 eV too high. So a change in the barrier for electrons between insulators was no better than predicting none.", "caveats": ["By our own rule, a cell is partly crystallised if its cations' strongest Bragg peak is over half a perfect crystal's. Glassy ones have 0.15 to 0.4 of it, and some lie between.", "The hybrid's gaps of these glasses can miss those of real films by about 2 eV either way. Silica's is 9.9 eV against a measured 8.9 (Afanas'ev and Stesmans, 2000), and MgO's barriers on GaN are 2.3 eV for holes and 0.1 for electrons, against a measured 1.2 and 2.8 (Supardan and colleagues, 2019)."], "quench_ps": 13.8, "partly_crystallised": false, "strongest_bragg_peak_of_the_cations": 0.14, "barriers_ev": {"electrons": 4.46, "holes": 2.418}, "r2scan_gap_at_one_k_point_ev": 1.812, "largest_force_left_ev_angstrom": 0.174, "structure_from_learned_potential": {"lattice_angstrom": [[9.567, 5.524, 0.0], [-9.567, 5.524, 0.0], [0.0, 0.0, 48.711]], "sites_fractional": [["Ga", 0.997, 0.4974, 0.5771], ["Ga", 0.1693, 0.8267, 0.5772], ["Ga", 0.0011, 0.0039, 0.5758], ["Ga", 0.1677, 0.3321, 0.5771], ["Ga", 0.3338, 0.6701, 0.5751], ["Ga", 0.333, 0.1655, 0.5754], ["Ga", 0.4915, 0.496, 0.5777], ["Ga", 0.6616, 0.8373, 0.5713], ["Ga", 0.4992, 0.0097, 0.5769], ["Ga", 0.6679, 0.3359, 0.577], ["Ga", 0.8319, 0.6669, 0.5705], ["Ga", 0.8279, 0.1628, 0.5749], ["N", 0.1633, 0.6592, 0.562], ["N", 0.3273, 0.9969, 0.5627], ["N", 0.168, 0.1659, 0.5622], ["N", 0.3325, 0.5008, 0.5625], ["N", 0.5, 0.8442, 0.5619], ["N", 0.5008, 0.3354, 0.5635], ["N", 0.6619, 0.6665, 0.5646], ["N", 0.8328, 0.9966, 0.5615], ["N", 0.6649, 0.1703, 0.5621], ["N", 0.8323, 0.5022, 0.5619], ["N", 0.0018, 0.8332, 0.5644], ["N", 0.9987, 0.3297, 0.5636], ["Ga", 0.1659, 0.6651, 0.5226], ["Ga", 0.3326, 0.9996, 0.5229], ["Ga", 0.1676, 0.1675, 0.5227], ["Ga", 0.3326, 0.4994, 0.523], ["Ga", 0.4986, 0.8352, 0.522], ["Ga", 0.5005, 0.3334, 0.5233], ["Ga", 0.6644, 0.6654, 0.5221], ["Ga", 0.8344, 0.0008, 0.5218], ["Ga", 0.6659, 0.1668, 0.5227], ["Ga", 0.8334, 0.4983, 0.522], ["Ga", 0.0026, 0.8351, 0.5227], ["Ga", 0.0007, 0.3331, 0.5234], ["N", 0.0, 0.5, 0.5095], ["N", 0.1667, 0.8333, 0.5095], ["N", 0.0, 0.0, 0.5095], ["N", 0.1667, 0.3333, 0.5095], ["N", 0.3333, 0.6667, 0.5095], ["N", 0.3333, 0.1667, 0.5095], ["N", 0.5, 0.5, 0.5095], ["N", 0.6667, 0.8333, 0.5095], ["N", 0.5, 0.0, 0.5095], ["N", 0.6667, 0.3333, 0.5095], ["N", 0.8333, 0.6667, 0.5095], ["N", 0.8333, 0.1667, 0.5095], ["Ga", 0.0, 0.5, 0.4694], ["Ga", 0.1667, 0.8333, 0.4694], ["Ga", 0.0, 0.0, 0.4694], ["Ga", 0.1667, 0.3333, 0.4694], ["Ga", 0.3333, 0.6667, 0.4694], ["Ga", 0.3333, 0.1667, 0.4694], ["Ga", 0.5, 0.5, 0.4694], ["Ga", 0.6667, 0.8333, 0.4694], ["Ga", 0.5, 0.0, 0.4694], ["Ga", 0.6667, 0.3333, 0.4694], ["Ga", 0.8333, 0.6667, 0.4694], ["Ga", 0.8333, 0.1667, 0.4694], ["N", 0.1667, 0.6667, 0.4562], ["N", 0.3333, 1.0, 0.4562], ["N", 0.1667, 0.1667, 0.4562], ["N", 0.3333, 0.5, 0.4562], ["N", 0.5, 0.8333, 0.4562], ["N", 0.5, 0.3333, 0.4562], ["N", 0.6667, 0.6667, 0.4562], ["N", 0.8333, 1.0, 0.4562], ["N", 0.6667, 0.1667, 0.4562], ["N", 0.8333, 0.5, 0.4562], ["N", 0.0, 0.8333, 0.4562], ["N", 1.0, 0.3333, 0.4562], ["Ga", 0.1667, 0.6667, 0.416], ["Ga", 0.3333, 1.0, 0.416], ["Ga", 0.1667, 0.1667, 0.416], ["Ga", 0.3333, 0.5, 0.416], ["Ga", 0.5, 0.8333, 0.416], ["Ga", 0.5, 0.3333, 0.416], ["Ga", 0.6667, 0.6667, 0.416], ["Ga", 0.8333, 1.0, 0.416], ["Ga", 0.6667, 0.1667, 0.416], ["Ga", 0.8333, 0.5, 0.416], ["Ga", 0.0, 0.8333, 0.416], ["Ga", 1.0, 0.3333, 0.416], ["N", 0.0, 0.5, 0.4029], ["N", 0.1667, 0.8333, 0.4029], ["N", 0.0, 0.0, 0.4029], ["N", 0.1667, 0.3333, 0.4029], ["N", 0.3333, 0.6667, 0.4029], ["N", 0.3333, 0.1667, 0.4029], ["N", 0.5, 0.5, 0.4029], ["N", 0.6667, 0.8333, 0.4029], ["N", 0.5, 0.0, 0.4029], ["N", 0.6667, 0.3333, 0.4029], ["N", 0.8333, 0.6667, 0.4029], ["N", 0.8333, 0.1667, 0.4029], ["Ga", 0.0, 0.5, 0.3627], ["Ga", 0.1667, 0.8333, 0.3627], ["Ga", 0.0, 0.0, 0.3627], ["Ga", 0.1667, 0.3333, 0.3627], ["Ga", 0.3333, 0.6667, 0.3627], ["Ga", 0.3333, 0.1667, 0.3627], ["Ga", 0.5, 0.5, 0.3627], ["Ga", 0.6667, 0.8333, 0.3627], ["Ga", 0.5, 0.0, 0.3627], ["Ga", 0.6667, 0.3333, 0.3627], ["Ga", 0.8333, 0.6667, 0.3627], ["Ga", 0.8333, 0.1667, 0.3627], ["N", 0.1667, 0.6667, 0.3496], ["N", 0.3333, 1.0, 0.3496], ["N", 0.1667, 0.1667, 0.3496], ["N", 0.3333, 0.5, 0.3496], ["N", 0.5, 0.8333, 0.3496], ["N", 0.5, 0.3333, 0.3496], ["N", 0.6667, 0.6667, 0.3496], ["N", 0.8333, 1.0, 0.3496], ["N", 0.6667, 0.1667, 0.3496], ["N", 0.8333, 0.5, 0.3496], ["N", 0.0, 0.8333, 0.3496], ["N", 1.0, 0.3333, 0.3496], ["H", 0.3333, 1.0, 0.3286], ["H", 0.1667, 0.1667, 0.3286], ["H", 0.3333, 0.5, 0.3286], ["H", 0.5, 0.8333, 0.3286], ["H", 0.6667, 0.6667, 0.3286], ["H", 0.6667, 0.1667, 0.3286], ["H", 0.8333, 0.5, 0.3286], ["H", 0.0, 0.8333, 0.3286], ["H", 1.0, 0.3333, 0.3286], ["Ga", 0.9959, 0.4951, 0.0016], ["Ga", 0.1672, 0.8277, 0.9996], ["Ga", 0.9955, 0.9963, 0.0012], ["Ga", 0.1568, 0.3252, 0.0034], ["Ga", 0.3258, 0.6587, 0.0012], ["Ga", 0.3326, 0.1752, 0.9996], ["Ga", 0.4875, 0.489, 0.9984], ["Ga", 0.6603, 0.826, 0.0023], ["Ga", 0.4959, 0.0046, 0.9994], ["Ga", 0.6668, 0.333, 0.9998], ["Ga", 0.8225, 0.6588, 0.0004], ["Ga", 0.8274, 0.1582, 0.9996], ["N", 0.1624, 0.6618, 0.0145], ["N", 0.3271, 0.0026, 0.0125], ["N", 0.1589, 0.1586, 0.0142], ["N", 0.3265, 0.4941, 0.0137], ["N", 0.4935, 0.8321, 0.0116], ["N", 0.5031, 0.3339, 0.0136], ["N", 0.6582, 0.6588, 0.0138], ["N", 0.8298, 0.9935, 0.0146], ["N", 0.6658, 0.1659, 0.0129], ["N", 0.8332, 0.5004, 0.0139], ["N", 0.9962, 0.8275, 0.0106], ["N", 0.9896, 0.3254, 0.0142], ["Ga", 0.166, 0.666, 0.0539], ["Ga", 0.3327, 0.001, 0.0528], ["Ga", 0.1662, 0.1651, 0.0539], ["Ga", 0.3337, 0.4997, 0.0536], ["Ga", 0.4991, 0.8338, 0.053], ["Ga", 0.501, 0.334, 0.0532], ["Ga", 0.6655, 0.665, 0.0534], ["Ga", 0.8335, 0.0, 0.054], ["Ga", 0.6671, 0.1672, 0.053], ["Ga", 0.8332, 0.4999, 0.0535], ["Ga", 0.9997, 0.8323, 0.0527], ["Ga", 0.9979, 0.332, 0.0538], ["N", 0.0, 0.5, 0.0665], ["N", 0.1667, 0.8333, 0.0665], ["N", 0.0, 0.0, 0.0665], ["N", 0.1667, 0.3333, 0.0665], ["N", 0.3333, 0.6667, 0.0665], ["N", 0.3333, 0.1667, 0.0665], ["N", 0.5, 0.5, 0.0665], ["N", 0.6667, 0.8333, 0.0665], ["N", 0.5, 0.0, 0.0665], ["N", 0.6667, 0.3333, 0.0665], ["N", 0.8333, 0.6667, 0.0665], ["N", 0.8333, 0.1667, 0.0665], ["Ga", 0.0, 0.5, 0.1066], ["Ga", 0.1667, 0.8333, 0.1066], ["Ga", 0.0, 0.0, 0.1066], ["Ga", 0.1667, 0.3333, 0.1066], ["Ga", 0.3333, 0.6667, 0.1066], ["Ga", 0.3333, 0.1667, 0.1066], ["Ga", 0.5, 0.5, 0.1066], ["Ga", 0.6667, 0.8333, 0.1066], ["Ga", 0.5, 0.0, 0.1066], ["Ga", 0.6667, 0.3333, 0.1066], ["Ga", 0.8333, 0.6667, 0.1066], ["Ga", 0.8333, 0.1667, 0.1066], ["N", 0.1667, 0.6667, 0.1198], ["N", 0.3333, 1.0, 0.1198], ["N", 0.1667, 0.1667, 0.1198], ["N", 0.3333, 0.5, 0.1198], ["N", 0.5, 0.8333, 0.1198], ["N", 0.5, 0.3333, 0.1198], ["N", 0.6667, 0.6667, 0.1198], ["N", 0.8333, 1.0, 0.1198], ["N", 0.6667, 0.1667, 0.1198], ["N", 0.8333, 0.5, 0.1198], ["N", 0.0, 0.8333, 0.1198], ["N", 1.0, 0.3333, 0.1198], ["Ga", 0.1667, 0.6667, 0.16], ["Ga", 0.3333, 1.0, 0.16], ["Ga", 0.1667, 0.1667, 0.16], ["Ga", 0.3333, 0.5, 0.16], ["Ga", 0.5, 0.8333, 0.16], ["Ga", 0.5, 0.3333, 0.16], ["Ga", 0.6667, 0.6667, 0.16], ["Ga", 0.8333, 1.0, 0.16], ["Ga", 0.6667, 0.1667, 0.16], ["Ga", 0.8333, 0.5, 0.16], ["Ga", 0.0, 0.8333, 0.16], ["Ga", 1.0, 0.3333, 0.16], ["N", 0.0, 0.5, 0.1731], ["N", 0.1667, 0.8333, 0.1731], ["N", 0.0, 0.0, 0.1731], ["N", 0.1667, 0.3333, 0.1731], ["N", 0.3333, 0.6667, 0.1731], ["N", 0.3333, 0.1667, 0.1731], ["N", 0.5, 0.5, 0.1731], ["N", 0.6667, 0.8333, 0.1731], ["N", 0.5, 0.0, 0.1731], ["N", 0.6667, 0.3333, 0.1731], ["N", 0.8333, 0.6667, 0.1731], ["N", 0.8333, 0.1667, 0.1731], ["Ga", 0.0, 0.5, 0.2133], ["Ga", 0.1667, 0.8333, 0.2133], ["Ga", 0.0, 0.0, 0.2133], ["Ga", 0.1667, 0.3333, 0.2133], ["Ga", 0.3333, 0.6667, 0.2133], ["Ga", 0.3333, 0.1667, 0.2133], ["Ga", 0.5, 0.5, 0.2133], ["Ga", 0.6667, 0.8333, 0.2133], ["Ga", 0.5, 0.0, 0.2133], ["Ga", 0.6667, 0.3333, 0.2133], ["Ga", 0.8333, 0.6667, 0.2133], ["Ga", 0.8333, 0.1667, 0.2133], ["N", 0.1667, 0.6667, 0.2264], ["N", 0.3333, 1.0, 0.2264], ["N", 0.1667, 0.1667, 0.2264], ["N", 0.3333, 0.5, 0.2264], ["N", 0.5, 0.8333, 0.2264], ["N", 0.5, 0.3333, 0.2264], ["N", 0.6667, 0.6667, 0.2264], ["N", 0.8333, 1.0, 0.2264], ["N", 0.6667, 0.1667, 0.2264], ["N", 0.8333, 0.5, 0.2264], ["N", 0.0, 0.8333, 0.2264], ["N", 1.0, 0.3333, 0.2264], ["H", 0.3333, 1.0, 0.2474], ["H", 0.1667, 0.1667, 0.2474], ["H", 0.3333, 0.5, 0.2474], ["H", 0.5, 0.8333, 0.2474], ["H", 0.6667, 0.6667, 0.2474], ["H", 0.6667, 0.1667, 0.2474], ["H", 0.8333, 0.5, 0.2474], ["H", 0.0, 0.8333, 0.2474], ["H", 1.0, 0.3333, 0.2474], ["O", 0.9329, 0.1314, 0.6455], ["Al", 0.5467, 0.3934, 0.8784], ["B", 0.8895, 0.8492, 0.9028], ["O", 0.4991, 0.0608, 0.9642], ["B", 0.819, 0.9774, 0.96], ["B", 0.8187, 0.264, 0.8687], ["B", 0.8646, 0.6616, 0.772], ["O", 0.2259, 0.2016, 0.6973], ["O", 0.8746, 0.4633, 0.7037], ["O", 0.3383, 0.6034, 0.7086], ["O", 0.9586, 0.9958, 0.9588], ["O", 0.551, 0.066, 0.9168], ["B", 0.4766, 0.692, 0.7083], ["O", 0.1877, 0.877, 0.7356], ["O", 0.2399, 0.9214, 0.8343], ["O", 0.479, 0.4726, 0.6161], ["B", 0.1212, 0.1201, 0.6801], ["O", 0.454, 0.9816, 0.8583], ["B", 0.2518, 0.2366, 0.8664], ["O", 0.8081, 0.5241, 0.7629], ["O", 0.0394, 0.546, 0.8328], ["B", 0.984, 0.4962, 0.9371], ["B", 0.7957, 0.1721, 0.7251], ["B", 0.3316, 0.9861, 0.6691], ["O", 0.8918, 0.8351, 0.6581], ["O", 0.3058, 0.7156, 0.6468], ["B", 0.0234, 0.0944, 0.6342], ["B", 0.9614, 0.4137, 0.7074], ["B", 0.9969, 0.1782, 0.859], ["B", 0.6236, 0.0847, 0.7624], ["O", 0.4228, 0.1061, 0.6555], ["O", 0.9528, 0.4665, 0.613], ["O", 0.537, 0.8339, 0.7062], ["O", 0.6211, 0.7681, 0.7864], ["O", 0.8462, 0.3927, 0.8624], ["O", 0.5762, 0.2888, 0.903], ["B", 0.6788, 0.9188, 0.7024], ["O", 0.2873, 0.6428, 0.9624], ["O", 0.103, 0.4867, 0.7039], ["O", 0.5645, 0.6402, 0.7138], ["O", 0.4133, 0.7748, 0.7826], ["O", 0.0073, 0.0142, 0.6124], ["B", 0.9542, 0.988, 0.8227], ["B", 0.8814, 0.9146, 0.6785], ["O", 0.8027, 0.0884, 0.9637], ["O", 0.2217, 0.7353, 0.7044], ["O", 0.1931, 0.3188, 0.613], ["O", 0.0593, 0.9594, 0.8246], ["O", 0.5289, 0.1122, 0.7746], ["B", 0.424, 0.1067, 0.6271], ["O", 0.5841, 0.316, 0.8005], ["O", 0.9143, 0.2787, 0.7153], ["B", 0.8194, 0.6513, 0.8697], ["B", 0.6875, 0.4529, 0.7483], ["Al", 0.1733, 0.4706, 0.9466], ["O", 0.5789, 0.3261, 0.7532], ["B", 0.2427, 0.7883, 0.6364], ["B", 0.562, 0.2494, 0.7763], ["O", 0.6207, 0.1584, 0.8282], ["B", 0.5549, 0.8396, 0.7792], ["B", 0.3467, 0.9, 0.8397], ["B", 0.0758, 0.2831, 0.7966], ["O", 0.3328, 0.9813, 0.697], ["B", 0.5762, 0.0965, 0.8531], ["O", 0.8307, 0.2745, 0.6424], ["B", 0.5922, 0.1804, 0.9015], ["O", 0.7583, 0.5997, 0.6722], ["O", 0.2302, 0.8769, 0.6543], ["O", 0.704, 0.3738, 0.9634], ["O", 0.9043, 0.2136, 0.8713], ["Al", 0.6767, 0.6824, 0.9424], ["O", 0.2461, 0.1172, 0.8555], ["O", 0.4024, 0.8526, 0.9374], ["O", 0.1437, 0.1355, 0.6515], ["O", 0.5583, 0.314, 0.8482], ["O", 0.6866, 0.6708, 0.6328], ["O", 0.4654, 0.6289, 0.6494], ["O", 0.9353, 0.0747, 0.8402], ["B", 0.5502, 0.5125, 0.7151], ["O", 0.7803, 0.6203, 0.9615], ["O", 0.9955, 0.0232, 0.6905], ["O", 0.8781, 0.5215, 0.9314], ["O", 0.5067, 0.5773, 0.9641], ["O", 0.9572, 0.7473, 0.7179], ["O", 0.7004, 0.3452, 0.6137], ["O", 0.8457, 0.9198, 0.8045], ["B", 0.9269, 0.518, 0.849], ["O", 0.552, 0.5349, 0.9213], ["B", 0.2197, 0.6121, 0.7053], ["O", 0.4266, 0.6991, 0.6074], ["O", 0.4387, 0.3875, 0.7114], ["O", 0.3069, 0.4223, 0.9349], ["B", 0.3253, 0.7176, 0.8042], ["O", 0.19, 0.7688, 0.6109], ["O", 0.7788, 0.6904, 0.7869], ["O", 0.218, 0.5824, 0.8013], ["O", 0.6781, 0.5211, 0.7246], ["O", 0.9989, 0.7583, 0.766], ["O", 0.2015, 0.8073, 0.9634], ["O", 0.7112, 0.8402, 0.9648], ["Al", 0.8373, 0.5947, 0.7023], ["B", 0.5874, 0.267, 0.8261], ["B", 0.8442, 0.1664, 0.6325], ["O", 0.747, 0.8699, 0.6866], ["O", 0.342, 0.2894, 0.9704], ["B", 0.782, 0.4982, 0.9518], ["O", 0.0104, 0.9727, 0.9107], ["O", 0.0778, 0.492, 0.9199], ["O", 0.012, 0.473, 0.9643], ["O", 0.9012, 0.7871, 0.8797], ["B", 0.238, 0.2838, 0.9523], ["O", 0.3507, 0.7895, 0.8283], ["O", 0.6694, 0.1652, 0.8761], ["B", 0.394, 0.6799, 0.6345], ["O", 0.7752, 0.8038, 0.918], ["O", 0.8991, 0.6215, 0.8516], ["O", 0.1191, 0.2071, 0.7888], ["B", 0.4828, 0.997, 0.9399], ["B", 0.2487, 0.8643, 0.7122], ["O", 0.3891, 0.3591, 0.6641], ["O", 0.6876, 0.5643, 0.8758], ["B", 0.7549, 0.798, 0.7923], ["B", 0.0467, 0.7927, 0.7393], ["B", 0.5432, 0.5883, 0.6335], ["B", 0.0494, 0.0464, 0.9342], ["B", 0.826, 0.3646, 0.6229], ["O", 0.1727, 0.1632, 0.9356], ["O", 0.363, 0.1803, 0.6144], ["O", 0.368, 0.3402, 0.8772], ["B", 0.2924, 0.7699, 0.9537], ["O", 0.776, 0.0954, 0.6093], ["O", 0.6285, 0.9657, 0.7668], ["O", 0.7284, 0.189, 0.7472], ["B", 0.45, 0.5027, 0.9391], ["O", 0.1306, 0.2471, 0.8672], ["O", 0.133, 0.3135, 0.9658], ["O", 0.472, 0.0352, 0.6131], ["Al", 0.3139, 0.2994, 0.6323], ["B", 0.0956, 0.4993, 0.8143], ["B", 0.1809, 0.0045, 0.8389], ["O", 0.7464, 0.0457, 0.7134], ["B", 0.3506, 0.3169, 0.6899], ["B", 0.778, 0.7013, 0.6548], ["O", 0.0246, 0.3572, 0.8075]]}, "structure_after_r2scan": {"lattice_angstrom": [[9.567, 5.524, 0.0], [-9.567, 5.524, 0.0], [0.0, 0.0, 48.711]], "sites_fractional": [["Ga", 0.9974, 0.4985, 0.5761], ["Ga", 0.1762, 0.8231, 0.5754], ["Ga", 0.0024, 0.0041, 0.5763], ["Ga", 0.1742, 0.3369, 0.5773], ["Ga", 0.3412, 0.6809, 0.577], ["Ga", 0.3345, 0.167, 0.5751], ["Ga", 0.4986, 0.4982, 0.5756], ["Ga", 0.6546, 0.8302, 0.5746], ["Ga", 0.5025, 0.0107, 0.5757], ["Ga", 0.6708, 0.3362, 0.577], ["Ga", 0.83, 0.665, 0.5762], ["Ga", 0.8302, 0.1614, 0.5755], ["N", 0.1624, 0.6571, 0.561], ["N", 0.3288, 0.998, 0.5626], ["N", 0.1694, 0.1681, 0.5623], ["N", 0.3381, 0.5099, 0.5635], ["N", 0.4991, 0.8461, 0.5608], ["N", 0.5022, 0.3332, 0.5627], ["N", 0.6669, 0.6671, 0.5633], ["N", 0.8298, 0.9919, 0.5629], ["N", 0.6694, 0.1715, 0.562], ["N", 0.8322, 0.504, 0.5624], ["N", 0.004, 0.831, 0.5666], ["N", 0.0017, 0.3304, 0.5642], ["Ga", 0.166, 0.6647, 0.5221], ["Ga", 0.3329, 0.9997, 0.5226], ["Ga", 0.1674, 0.1675, 0.5228], ["Ga", 0.3336, 0.5017, 0.5234], ["Ga", 0.4992, 0.835, 0.522], ["Ga", 0.5011, 0.3333, 0.5229], ["Ga", 0.6669, 0.6666, 0.5228], ["Ga", 0.8326, 0.999, 0.5229], ["Ga", 0.6668, 0.1673, 0.5227], ["Ga", 0.833, 0.5002, 0.5228], ["Ga", 0.0007, 0.8328, 0.5238], ["Ga", 0.0009, 0.3333, 0.5237], ["N", 0.0, 0.5, 0.5095], ["N", 0.1667, 0.8333, 0.5095], ["N", 0.0, 0.0, 0.5095], ["N", 0.1667, 0.3333, 0.5095], ["N", 0.3333, 0.6667, 0.5095], ["N", 0.3333, 0.1667, 0.5095], ["N", 0.5, 0.5, 0.5095], ["N", 0.6667, 0.8333, 0.5095], ["N", 0.5, 0.0, 0.5095], ["N", 0.6667, 0.3333, 0.5095], ["N", 0.8333, 0.6667, 0.5095], ["N", 0.8333, 0.1667, 0.5095], ["Ga", 0.0, 0.5, 0.4694], ["Ga", 0.1667, 0.8333, 0.4694], ["Ga", 0.0, 0.0, 0.4694], ["Ga", 0.1667, 0.3333, 0.4694], ["Ga", 0.3333, 0.6667, 0.4694], ["Ga", 0.3333, 0.1667, 0.4694], ["Ga", 0.5, 0.5, 0.4694], ["Ga", 0.6667, 0.8333, 0.4694], ["Ga", 0.5, 0.0, 0.4694], ["Ga", 0.6667, 0.3333, 0.4694], ["Ga", 0.8333, 0.6667, 0.4694], ["Ga", 0.8333, 0.1667, 0.4694], ["N", 0.1667, 0.6667, 0.4562], ["N", 0.3333, 1.0, 0.4562], ["N", 0.1667, 0.1667, 0.4562], ["N", 0.3333, 0.5, 0.4562], ["N", 0.5, 0.8333, 0.4562], ["N", 0.5, 0.3333, 0.4562], ["N", 0.6667, 0.6667, 0.4562], ["N", 0.8333, 1.0, 0.4562], ["N", 0.6667, 0.1667, 0.4562], ["N", 0.8333, 0.5, 0.4562], ["N", 0.0, 0.8333, 0.4562], ["N", 1.0, 0.3333, 0.4562], ["Ga", 0.1667, 0.6667, 0.416], ["Ga", 0.3333, 1.0, 0.416], ["Ga", 0.1667, 0.1667, 0.416], ["Ga", 0.3333, 0.5, 0.416], ["Ga", 0.5, 0.8333, 0.416], ["Ga", 0.5, 0.3333, 0.416], ["Ga", 0.6667, 0.6667, 0.416], ["Ga", 0.8333, 1.0, 0.416], ["Ga", 0.6667, 0.1667, 0.416], ["Ga", 0.8333, 0.5, 0.416], ["Ga", 0.0, 0.8333, 0.416], ["Ga", 1.0, 0.3333, 0.416], ["N", 0.0, 0.5, 0.4029], ["N", 0.1667, 0.8333, 0.4029], ["N", 0.0, 0.0, 0.4029], ["N", 0.1667, 0.3333, 0.4029], ["N", 0.3333, 0.6667, 0.4029], ["N", 0.3333, 0.1667, 0.4029], ["N", 0.5, 0.5, 0.4029], ["N", 0.6667, 0.8333, 0.4029], ["N", 0.5, 0.0, 0.4029], ["N", 0.6667, 0.3333, 0.4029], ["N", 0.8333, 0.6667, 0.4029], ["N", 0.8333, 0.1667, 0.4029], ["Ga", 0.0, 0.5, 0.3627], ["Ga", 0.1667, 0.8333, 0.3627], ["Ga", 0.0, 0.0, 0.3627], ["Ga", 0.1667, 0.3333, 0.3627], ["Ga", 0.3333, 0.6667, 0.3627], ["Ga", 0.3333, 0.1667, 0.3627], ["Ga", 0.5, 0.5, 0.3627], ["Ga", 0.6667, 0.8333, 0.3627], ["Ga", 0.5, 0.0, 0.3627], ["Ga", 0.6667, 0.3333, 0.3627], ["Ga", 0.8333, 0.6667, 0.3627], ["Ga", 0.8333, 0.1667, 0.3627], ["N", 0.1667, 0.6667, 0.3496], ["N", 0.3333, 1.0, 0.3496], ["N", 0.1667, 0.1667, 0.3496], ["N", 0.3333, 0.5, 0.3496], ["N", 0.5, 0.8333, 0.3496], ["N", 0.5, 0.3333, 0.3496], ["N", 0.6667, 0.6667, 0.3496], ["N", 0.8333, 1.0, 0.3496], ["N", 0.6667, 0.1667, 0.3496], ["N", 0.8333, 0.5, 0.3496], ["N", 0.0, 0.8333, 0.3496], ["N", 1.0, 0.3333, 0.3496], ["H", 0.3333, 1.0, 0.3286], ["H", 0.1667, 0.1667, 0.3286], ["H", 0.3333, 0.5, 0.3286], ["H", 0.5, 0.8333, 0.3286], ["H", 0.6667, 0.6667, 0.3286], ["H", 0.6667, 0.1667, 0.3286], ["H", 0.8333, 0.5, 0.3286], ["H", 0.0, 0.8333, 0.3286], ["H", 1.0, 0.3333, 0.3286], ["Ga", 0.9994, 0.4986, 0.0014], ["Ga", 0.171, 0.8314, 0.9993], ["Ga", 0.0001, 0.9999, 0.0011], ["Ga", 0.1599, 0.3298, 0.0031], ["Ga", 0.33, 0.6631, 0.0009], ["Ga", 0.3375, 0.1811, 0.0], ["Ga", 0.4881, 0.4892, 0.9975], ["Ga", 0.6647, 0.8296, 0.002], ["Ga", 0.5001, 0.0081, 0.9992], ["Ga", 0.6706, 0.3369, 0.9997], ["Ga", 0.825, 0.662, 0.0001], ["Ga", 0.8303, 0.1613, 0.9995], ["N", 0.1661, 0.6654, 0.0143], ["N", 0.3313, 0.0067, 0.0121], ["N", 0.1628, 0.1632, 0.014], ["N", 0.3297, 0.4983, 0.0137], ["N", 0.4975, 0.8355, 0.0116], ["N", 0.508, 0.3376, 0.0141], ["N", 0.6611, 0.6618, 0.0136], ["N", 0.8338, 0.9972, 0.0145], ["N", 0.6695, 0.1696, 0.0129], ["N", 0.8369, 0.5041, 0.0137], ["N", 0.9997, 0.8306, 0.0105], ["N", 0.9924, 0.3286, 0.014], ["Ga", 0.1664, 0.6664, 0.0537], ["Ga", 0.3332, 0.0016, 0.0526], ["Ga", 0.1664, 0.1658, 0.0539], ["Ga", 0.3343, 0.5005, 0.0535], ["Ga", 0.4996, 0.8341, 0.0529], ["Ga", 0.5018, 0.3348, 0.0534], ["Ga", 0.6656, 0.6651, 0.0531], ["Ga", 0.8337, 0.0003, 0.0539], ["Ga", 0.6676, 0.1678, 0.0529], ["Ga", 0.8336, 0.5004, 0.0534], ["Ga", 0.9999, 0.8325, 0.0526], ["Ga", 0.9981, 0.3323, 0.0537], ["N", 0.0, 0.5, 0.0665], ["N", 0.1667, 0.8333, 0.0665], ["N", 0.0, 0.0, 0.0665], ["N", 0.1667, 0.3333, 0.0665], ["N", 0.3333, 0.6667, 0.0665], ["N", 0.3333, 0.1667, 0.0665], ["N", 0.5, 0.5, 0.0665], ["N", 0.6667, 0.8333, 0.0665], ["N", 0.5, 0.0, 0.0665], ["N", 0.6667, 0.3333, 0.0665], ["N", 0.8333, 0.6667, 0.0665], ["N", 0.8333, 0.1667, 0.0665], ["Ga", 0.0, 0.5, 0.1066], ["Ga", 0.1667, 0.8333, 0.1066], ["Ga", 0.0, 0.0, 0.1066], ["Ga", 0.1667, 0.3333, 0.1066], ["Ga", 0.3333, 0.6667, 0.1066], ["Ga", 0.3333, 0.1667, 0.1066], ["Ga", 0.5, 0.5, 0.1066], ["Ga", 0.6667, 0.8333, 0.1066], ["Ga", 0.5, 0.0, 0.1066], ["Ga", 0.6667, 0.3333, 0.1066], ["Ga", 0.8333, 0.6667, 0.1066], ["Ga", 0.8333, 0.1667, 0.1066], ["N", 0.1667, 0.6667, 0.1198], ["N", 0.3333, 1.0, 0.1198], ["N", 0.1667, 0.1667, 0.1198], ["N", 0.3333, 0.5, 0.1198], ["N", 0.5, 0.8333, 0.1198], ["N", 0.5, 0.3333, 0.1198], ["N", 0.6667, 0.6667, 0.1198], ["N", 0.8333, 1.0, 0.1198], ["N", 0.6667, 0.1667, 0.1198], ["N", 0.8333, 0.5, 0.1198], ["N", 0.0, 0.8333, 0.1198], ["N", 1.0, 0.3333, 0.1198], ["Ga", 0.1667, 0.6667, 0.16], ["Ga", 0.3333, 1.0, 0.16], ["Ga", 0.1667, 0.1667, 0.16], ["Ga", 0.3333, 0.5, 0.16], ["Ga", 0.5, 0.8333, 0.16], ["Ga", 0.5, 0.3333, 0.16], ["Ga", 0.6667, 0.6667, 0.16], ["Ga", 0.8333, 1.0, 0.16], ["Ga", 0.6667, 0.1667, 0.16], ["Ga", 0.8333, 0.5, 0.16], ["Ga", 0.0, 0.8333, 0.16], ["Ga", 1.0, 0.3333, 0.16], ["N", 0.0, 0.5, 0.1731], ["N", 0.1667, 0.8333, 0.1731], ["N", 0.0, 0.0, 0.1731], ["N", 0.1667, 0.3333, 0.1731], ["N", 0.3333, 0.6667, 0.1731], ["N", 0.3333, 0.1667, 0.1731], ["N", 0.5, 0.5, 0.1731], ["N", 0.6667, 0.8333, 0.1731], ["N", 0.5, 0.0, 0.1731], ["N", 0.6667, 0.3333, 0.1731], ["N", 0.8333, 0.6667, 0.1731], ["N", 0.8333, 0.1667, 0.1731], ["Ga", 0.0, 0.5, 0.2133], ["Ga", 0.1667, 0.8333, 0.2133], ["Ga", 0.0, 0.0, 0.2133], ["Ga", 0.1667, 0.3333, 0.2133], ["Ga", 0.3333, 0.6667, 0.2133], ["Ga", 0.3333, 0.1667, 0.2133], ["Ga", 0.5, 0.5, 0.2133], ["Ga", 0.6667, 0.8333, 0.2133], ["Ga", 0.5, 0.0, 0.2133], ["Ga", 0.6667, 0.3333, 0.2133], ["Ga", 0.8333, 0.6667, 0.2133], ["Ga", 0.8333, 0.1667, 0.2133], ["N", 0.1667, 0.6667, 0.2264], ["N", 0.3333, 1.0, 0.2264], ["N", 0.1667, 0.1667, 0.2264], ["N", 0.3333, 0.5, 0.2264], ["N", 0.5, 0.8333, 0.2264], ["N", 0.5, 0.3333, 0.2264], ["N", 0.6667, 0.6667, 0.2264], ["N", 0.8333, 1.0, 0.2264], ["N", 0.6667, 0.1667, 0.2264], ["N", 0.8333, 0.5, 0.2264], ["N", 0.0, 0.8333, 0.2264], ["N", 1.0, 0.3333, 0.2264], ["H", 0.3333, 1.0, 0.2474], ["H", 0.1667, 0.1667, 0.2474], ["H", 0.3333, 0.5, 0.2474], ["H", 0.5, 0.8333, 0.2474], ["H", 0.6667, 0.6667, 0.2474], ["H", 0.6667, 0.1667, 0.2474], ["H", 0.8333, 0.5, 0.2474], ["H", 0.0, 0.8333, 0.2474], ["H", 1.0, 0.3333, 0.2474], ["O", 0.9615, 0.1564, 0.6463], ["Al", 0.6013, 0.3901, 0.8747], ["B", 0.9156, 0.864, 0.9045], ["O", 0.5154, 0.0591, 0.9636], ["B", 0.8319, 0.9887, 0.9596], ["B", 0.8744, 0.2692, 0.8726], ["B", 0.8996, 0.6727, 0.7719], ["O", 0.2602, 0.1971, 0.696], ["O", 0.9279, 0.4619, 0.7022], ["O", 0.3709, 0.5708, 0.7031], ["O", 0.9728, 0.0072, 0.9594], ["O", 0.5898, 0.0655, 0.9176], ["B", 0.5088, 0.6628, 0.7055], ["O", 0.2094, 0.8335, 0.7333], ["O", 0.2844, 0.9215, 0.8373], ["O", 0.519, 0.4769, 0.6136], ["B", 0.1541, 0.1211, 0.6786], ["O", 0.5037, 0.9995, 0.8608], ["B", 0.3059, 0.2424, 0.8686], ["O", 0.8467, 0.5347, 0.7634], ["O", 0.1125, 0.5644, 0.8411], ["B", 0.9907, 0.5043, 0.9371], ["B", 0.8337, 0.1476, 0.7135], ["B", 0.3437, 0.9622, 0.6661], ["O", 0.929, 0.8286, 0.6546], ["O", 0.4081, 0.7432, 0.6444], ["B", 0.0449, 0.1133, 0.6344], ["B", 0.0011, 0.397, 0.6979], ["B", 0.05, 0.1835, 0.8663], ["B", 0.7021, 0.0576, 0.7577], ["O", 0.4151, 0.0921, 0.6544], ["O", 0.9622, 0.493, 0.6127], ["O", 0.5658, 0.8025, 0.7013], ["O", 0.6671, 0.7569, 0.7925], ["O", 0.8979, 0.3929, 0.8637], ["O", 0.6181, 0.2851, 0.9009], ["B", 0.7048, 0.8956, 0.6968], ["O", 0.2964, 0.6537, 0.9619], ["O", 0.1401, 0.4642, 0.6904], ["O", 0.5966, 0.6152, 0.714], ["O", 0.4692, 0.7799, 0.7859], ["O", 0.0229, 0.032, 0.6126], ["B", 0.9891, 0.9793, 0.8321], ["B", 0.9199, 0.8976, 0.6775], ["O", 0.8186, 0.1009, 0.9632], ["O", 0.2608, 0.7085, 0.7004], ["O", 0.2268, 0.3397, 0.6123], ["O", 0.0972, 0.9546, 0.8312], ["O", 0.6281, 0.1024, 0.7729], ["B", 0.4301, 0.1051, 0.6262], ["O", 0.6402, 0.2964, 0.7964], ["O", 0.9442, 0.2567, 0.7017], ["B", 0.8721, 0.6546, 0.8754], ["B", 0.7469, 0.4465, 0.746], ["Al", 0.1836, 0.482, 0.9458], ["O", 0.6689, 0.3076, 0.749], ["B", 0.321, 0.786, 0.6327], ["B", 0.6469, 0.2342, 0.773], ["O", 0.678, 0.1573, 0.8293], ["B", 0.6063, 0.8242, 0.7806], ["B", 0.398, 0.9108, 0.8427], ["B", 0.114, 0.2804, 0.804], ["O", 0.3358, 0.9488, 0.6937], ["B", 0.6318, 0.1026, 0.8544], ["O", 0.8606, 0.3005, 0.6428], ["B", 0.636, 0.1779, 0.9015], ["O", 0.8069, 0.5868, 0.666], ["O", 0.2693, 0.8493, 0.6488], ["O", 0.7052, 0.3824, 0.9633], ["O", 0.9664, 0.2297, 0.8789], ["Al", 0.6913, 0.7018, 0.9419], ["O", 0.2965, 0.1199, 0.8586], ["O", 0.4048, 0.8579, 0.9349], ["O", 0.1691, 0.1513, 0.6504], ["O", 0.6182, 0.3257, 0.8434], ["O", 0.7614, 0.6542, 0.6225], ["O", 0.5721, 0.6603, 0.6455], ["O", 0.9801, 0.0746, 0.849], ["B", 0.5911, 0.4913, 0.7142], ["O", 0.7885, 0.6301, 0.9609], ["O", 0.0326, 0.0128, 0.688], ["O", 0.8833, 0.5268, 0.9315], ["O", 0.5189, 0.586, 0.9641], ["O", 0.9904, 0.7419, 0.711], ["O", 0.7105, 0.342, 0.6135], ["O", 0.8696, 0.9023, 0.8172], ["B", 0.9942, 0.5284, 0.8562], ["O", 0.5611, 0.579, 0.919], ["B", 0.2555, 0.5841, 0.6979], ["O", 0.5249, 0.7372, 0.6042], ["O", 0.4844, 0.3642, 0.7094], ["O", 0.3197, 0.4353, 0.9346], ["B", 0.3872, 0.7262, 0.8086], ["O", 0.277, 0.7582, 0.6058], ["O", 0.8404, 0.6955, 0.7942], ["O", 0.2825, 0.5881, 0.8081], ["O", 0.7234, 0.5049, 0.7218], ["O", 0.011, 0.779, 0.7596], ["O", 0.2109, 0.8182, 0.9631], ["O", 0.7228, 0.8521, 0.9648], ["Al", 0.8761, 0.581, 0.6977], ["B", 0.6448, 0.2632, 0.8233], ["B", 0.8689, 0.1879, 0.6335], ["O", 0.7905, 0.8462, 0.6887], ["O", 0.3561, 0.3075, 0.9719], ["B", 0.7869, 0.506, 0.9516], ["O", 0.0335, 0.9923, 0.9115], ["O", 0.0854, 0.5032, 0.9196], ["O", 0.0199, 0.4815, 0.9642], ["O", 0.9355, 0.7934, 0.8841], ["B", 0.2546, 0.3008, 0.9528], ["O", 0.4135, 0.8073, 0.8313], ["O", 0.7243, 0.166, 0.8777], ["B", 0.5022, 0.7161, 0.6319], ["O", 0.8, 0.8275, 0.9189], ["O", 0.9726, 0.6331, 0.8628], ["O", 0.1289, 0.1904, 0.7928], ["B", 0.5019, 0.9978, 0.939], ["B", 0.2688, 0.8281, 0.7089], ["O", 0.4182, 0.3685, 0.6635], ["O", 0.738, 0.5612, 0.8782], ["B", 0.7985, 0.7889, 0.8009], ["B", 0.0689, 0.7839, 0.7342], ["B", 0.6155, 0.5916, 0.6276], ["B", 0.0684, 0.0615, 0.9354], ["B", 0.8413, 0.381, 0.623], ["O", 0.1929, 0.1761, 0.9376], ["O", 0.3758, 0.1842, 0.6137], ["O", 0.4281, 0.3505, 0.8759], ["B", 0.2996, 0.7797, 0.9528], ["O", 0.7973, 0.1133, 0.6111], ["O", 0.6816, 0.9263, 0.7615], ["O", 0.8057, 0.1504, 0.7408], ["B", 0.4627, 0.5265, 0.9379], ["O", 0.1872, 0.2548, 0.872], ["O", 0.1461, 0.328, 0.9654], ["O", 0.4829, 0.0383, 0.6122], ["Al", 0.337, 0.3082, 0.6323], ["B", 0.1641, 0.5108, 0.8229], ["B", 0.2252, 0.0034, 0.8431], ["O", 0.7483, 0.0333, 0.698], ["B", 0.386, 0.3119, 0.6887], ["B", 0.8367, 0.6915, 0.6488], ["O", 0.0885, 0.3672, 0.8178]]}, "definitions": "The barrier for holes is the channel's valence edge less the insulator's, and that for electrons is the insulator's conduction edge less the channel's. By our own rule, the glass's valence edge passes over one filled level for every 20 anions, which in oxides usually puts it 0.2 to 0.7 eV under the highest, and with nitrogen can put it further. Its conduction edge passes over up to as many empty levels that are spread over fewer than ten atoms.", "run_times": ["r²SCAN and HSE06 on the channel's crystal (4 atoms): 11 s on 16 vCPUs (Intel Xeon).", "melt, quench and vibrations of the glass with PET-MAD, 6 runs (130 atoms): 1,109 to 1,446 s each on 4 vCPUs (Intel Xeon).", "r²SCAN relaxation of the glass in the DFT code, 6 runs (130 atoms): 233 to 2,054 s each on 16 vCPUs (AMD EPYC, Intel Xeon).", "levels of the glass in the DFT code, once with HSE06 and twice with dielectric-dependent PBE0, 6 runs (130 atoms): 219 to 491 s each on 16 vCPUs (AMD EPYC, Intel Xeon).", "melt and quench of the insulator on the channel with PET-MAD, 10 runs (312 atoms): 890 to 2,368 s each on 16 vCPUs (AMD EPYC, Intel Xeon).", "r²SCAN relaxation of the stack in the DFT code, 10 runs (402 atoms): 534 to 1,299 s each on 16 vCPUs (AMD EPYC, Intel Xeon)."]}